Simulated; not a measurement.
{"material": "amorphous Sb₄₂Te₅₈", "family": "selector and phase-change alloys", "design": {"base": "Sb", "second": "Te", "second_percent": 58, "third": null, "third_percent": 0, "fourth": null, "fourth_percent": 0}, "nominal_atomic_percent": {"Sb": 42.0, "Te": 58.0}, "method": "One cell of this glass, which learned potentials quenched from the melt and DFT then relaxed. One cell's values scatter about the glass's. The melts were cooled under a load, which was chosen to bring six trial glasses near their measured densities. So fast a quench leaves more disorder than a real glass has, and the composition may really crystallise or unmix. VASP then calculated the cells in r²SCAN+rVV10 at one k-point, without spin. A cell counts as relaxed if no force is over 0.15 eV/Å. A learned potential proposes how the ions follow a strain or a field, and directions in which it slides are pinned. That can leave one cell's modulus a fifth too high. The moduli are Voigt's averages, an upper bound. Neighbours are counted within 0.4 Å of the sum of their covalent radii but not across four-membered rings, and their means are over the atoms. The mean bond length averages each kind of bond's median. The formation energy is from the elements' crystals and molecules, whose runs had their own cutoff and k-meshes, with no correction. The electrons' responses are plain r²SCAN's. The spectrum is of independent electrons on a finer mesh, with the empty bands raised by HSE06's shift. Tauc's line is fitted where α is 100,000 to 400,000 per cm. The index is at 1550 nm, from that spectrum alone. The index leaves out the defects' absorption, below the Tauc gap or under 0.25 eV in r²SCAN. A nearly gapless cell's index can be a fifth from the others'.", "check_against_measurements": {"summary": "Against measurements on chalcogenide films and glasses, this method's mean error, and its root-mean-square error in a change, were: density 3% low and 4% (32 cases, and 1 with no value); Young's modulus 14% low and 20% (32 cases); index 7% high and 11% (18 cases); dielectric constant κ 4% high and 24% (8 cases, and 2 with no value); Tauc gap 22% low and 29% (27 cases). Over amorphous materials of all sorts, they were 1% high and 2% for 50 bond lengths, and 1% high and 13% for 53 coordination numbers. Between like materials the Tauc gap did no better than predicting no change. There were too few cases to judge dielectric constant κ. No formation energy or thermal conductivity was compared.", "properties": {"density": {"bar": "met", "least_change_taken_as_resolved": "10%"}, "Young's modulus": {"bar": "missed, with an error in a change of 20%, against a bar of 13% and 44% for predicting no change", "least_change_taken_as_resolved": "22%"}, "refractive index": {"bar": "missed, with an error in a change of 11%, against a bar of 3.5% and 22% for predicting no change", "least_change_taken_as_resolved": "13%"}, "mean bond length": {"bar": "missed, with an error in a change of 2.7% among films, against a bar of 2% and 22% for predicting no change", "least_change_taken_as_resolved": "4%"}, "mean coordination number": {"bar": "missed, with an error in a change of 13% (15% among films), against a bar of 10% and 69% for predicting no change", "least_change_taken_as_resolved": "17%"}}, "failed": {"Tauc gap, between like materials": "an error in a change of 29%, against a bar of 9% and 24% for predicting no change"}}, "atoms_in_the_cell": {"Sb": 42, "Te": 58}, "density_g_per_cm3": 5.788, "youngs_modulus_gpa": 18.711, "mean_coordination": 2.7, "mean_bond_length_angstrom": 2.882, "formation_energy_ev_per_atom": 0.011, "refractive_index": 4.915, "tauc_gap_ev": 0.692, "bulk_modulus_gpa": 16.164, "shear_modulus_gpa": 7.158, "hse06_gap_between_levels_at_gamma_ev": 0.925, "failures": ["It gave no response to a field. Its Born charges missed their sum rule by over 0.1 e an atom, as a stalled run's can, and it is left out."], "structure_from_the_learned_potential": {"cubic_cell_side_angstrom": 15.017, "positions_angstrom": {"Sb": [[2.279, 7.715, 8.028], [9.802, 4.606, 9.992], [14.426, 14.265, 11.283], [2.25, 11.301, 0.21], [8.049, 2.375, 1.284], [5.982, 11.095, 4.253], [5.788, 4.738, 8.658], [7.912, 5.53, 0.026], [1.131, 8.599, 4.252], [1.994, 1.92, 13.653], [11.202, 0.817, 2.97], [11.8, 3.172, 6.319], [10.456, 8.024, 11.34], [6.649, 13.269, 0.181], [5.113, 8.343, 13.64], [13.642, 6.068, 9.39], [12.563, 14.839, 9.072], [14.151, 7.407, 13.451], [13.849, 3.594, 0.286], [13.857, 10.577, 2.059], [4.036, 5.228, 11.13], [2.398, 6.405, 1.165], [10.455, 12.005, 11.982], [2.279, 1.956, 9.151], [10.11, 6.505, 7.272], [14.314, 4.395, 3.054], [10.082, 6.766, 3.481], [11.899, 12.352, 5.408], [4.365, 14.191, 11.356], [4.26, 1.761, 1.082], [14.615, 10.67, 7.371], [10.897, 0.934, 11.189], [8.882, 13.943, 8.421], [6.787, 2.258, 9.909], [7.503, 2.248, 5.433], [5.564, 13.985, 4.398], [3.608, 10.724, 9.94], [13.62, 1.85, 4.314], [9.345, 11.093, 8.124], [2.748, 1.287, 5.002], [8.479, 9.618, 1.115], [3.811, 5.636, 5.035]], "Te": [[4.922, 7.484, 7.123], [1.463, 11.361, 2.969], [14.511, 11.701, 14.516], [0.976, 5.0, 13.899], [12.164, 9.658, 12.872], [8.704, 11.361, 3.672], [2.077, 3.903, 2.908], [12.1, 12.743, 2.632], [14.474, 13.25, 6.244], [14.954, 1.995, 11.615], [7.406, 6.863, 2.468], [8.21, 7.985, 13.564], [7.308, 4.981, 5.939], [8.469, 10.189, 10.683], [2.216, 8.668, 14.216], [10.938, 5.292, 0.46], [9.348, 12.043, 14.736], [12.499, 5.555, 11.965], [12.512, 5.844, 5.764], [7.8, 6.573, 9.634], [5.542, 10.781, 1.198], [9.196, 2.369, 8.272], [0.53, 7.902, 10.994], [6.112, 13.728, 7.903], [5.014, 11.548, 12.271], [0.584, 15.013, 3.043], [4.735, 8.146, 10.757], [11.831, 8.325, 8.764], [4.554, 2.122, 7.322], [14.792, 7.435, 1.968], [13.38, 9.348, 5.148], [12.004, 12.0, 9.309], [1.11, 6.108, 5.952], [3.083, 13.595, 5.746], [14.797, 0.864, 0.511], [1.82, 4.832, 9.435], [3.95, 7.889, 3.318], [6.308, 1.591, 14.123], [0.601, 1.981, 6.661], [2.342, 10.275, 6.676], [13.099, 3.068, 8.858], [9.739, 3.176, 3.837], [4.095, 2.329, 11.549], [9.21, 8.589, 5.519], [2.289, 13.691, 9.498], [10.524, 14.862, 5.648], [12.169, 14.341, 13.18], [6.289, 10.978, 7.384], [8.193, 14.643, 2.261], [11.17, 8.486, 1.493], [8.591, 14.243, 11.268], [0.916, 10.726, 10.84], [4.175, 14.046, 1.887], [10.685, 2.476, 14.972], [4.939, 5.573, 14.378], [2.641, 14.202, 13.572], [5.64, 3.108, 3.161], [8.233, 3.442, 12.078]]}}, "structure_relaxed_by_dft": {"cubic_cell_side_angstrom": 15.312, "positions_angstrom": {"Sb": [[2.268, 8.056, 8.131], [9.978, 4.547, 10.26], [14.715, 14.798, 11.398], [2.369, 11.39, 0.109], [8.244, 1.923, 1.298], [6.153, 11.392, 4.448], [5.847, 4.862, 9.146], [8.16, 5.801, 15.126], [1.249, 8.842, 4.308], [1.837, 1.932, 13.978], [11.378, 0.639, 2.82], [11.847, 2.806, 6.843], [10.629, 8.335, 11.38], [7.004, 13.363, 0.052], [5.445, 8.569, 13.922], [14.102, 6.601, 9.781], [12.572, 0.189, 9.499], [14.053, 7.665, 13.823], [13.812, 3.884, 0.481], [14.166, 10.718, 2.042], [3.831, 5.436, 11.277], [2.458, 6.419, 1.209], [10.591, 12.346, 12.131], [2.314, 2.123, 9.131], [10.182, 6.587, 7.594], [14.527, 4.535, 3.215], [9.691, 6.564, 3.857], [12.028, 12.558, 5.328], [4.146, 14.527, 11.464], [4.363, 1.662, 1.089], [14.854, 10.991, 7.309], [11.21, 0.887, 12.032], [9.314, 14.324, 8.548], [6.717, 2.373, 10.463], [7.606, 2.576, 5.255], [5.677, 14.308, 4.412], [3.98, 10.813, 10.059], [13.694, 1.839, 4.162], [9.885, 11.496, 8.297], [2.83, 1.331, 5.211], [8.693, 9.765, 1.203], [3.877, 5.869, 5.165]], "Te": [[4.9, 7.626, 7.315], [1.522, 11.538, 2.858], [14.953, 11.527, 14.667], [0.644, 5.132, 14.429], [12.431, 9.915, 12.852], [8.881, 11.379, 3.817], [1.997, 4.038, 3.032], [12.371, 12.945, 2.536], [14.519, 13.62, 6.274], [14.914, 2.197, 12.181], [7.359, 7.125, 2.256], [8.65, 8.273, 13.869], [7.572, 5.346, 5.839], [8.689, 10.504, 10.71], [2.563, 8.716, 14.435], [11.75, 6.222, 0.35], [9.617, 12.152, 14.963], [12.683, 5.801, 12.129], [12.262, 5.502, 5.967], [7.91, 6.512, 10.19], [5.926, 10.939, 1.108], [9.253, 2.567, 8.336], [0.548, 8.071, 11.523], [6.512, 14.145, 7.956], [5.258, 12.096, 12.269], [0.42, 0.167, 3.16], [5.201, 8.412, 11.061], [12.085, 8.537, 8.822], [4.584, 2.239, 7.45], [15.292, 7.564, 2.024], [13.739, 9.497, 5.136], [12.295, 12.409, 9.56], [1.166, 6.378, 6.046], [3.144, 13.904, 5.767], [15.091, 1.031, 0.556], [1.736, 4.874, 9.417], [4.025, 8.057, 3.394], [6.362, 1.465, 14.457], [0.598, 1.878, 6.831], [2.317, 10.565, 6.723], [13.396, 3.123, 9.151], [9.97, 3.038, 3.756], [4.248, 2.693, 11.942], [9.407, 8.668, 5.727], [2.378, 13.448, 9.529], [10.275, 14.746, 5.759], [12.752, 14.173, 13.402], [6.476, 11.457, 7.356], [8.269, 14.534, 2.362], [11.51, 8.359, 2.115], [8.852, 14.652, 11.779], [1.257, 11.089, 10.868], [4.295, 14.247, 1.9], [10.883, 1.614, 0.154], [5.399, 5.733, 14.31], [2.299, 14.477, 13.594], [5.736, 3.233, 3.062], [8.584, 3.322, 12.432]]}}, "run_times": ["melt and quench on a learned NEP in LAMMPS, and an anneal on PET-MAD-S 1.6, 6 runs (100 atoms): 1,102 to 1,599 s each on 4 vCPUs (AMD EPYC).", "r²SCAN+rVV10 relaxation in VASP, 6 runs (100 atoms): 582 to 2,059 s each on 16 vCPUs (AMD EPYC, Intel Xeon).", "r²SCAN response to a field in VASP, with no result, 3 runs: 116 to 14,755 s each on 16 vCPUs (AMD EPYC).", "r²SCAN+rVV10 elastic constants in VASP, 6 runs (100 atoms): 936 to 1,760 s each on 16 vCPUs (AMD EPYC, Intel Xeon).", "HSE06 levels in VASP, 4 runs (100 atoms): 153 to 319 s each on 16 vCPUs (AMD EPYC).", "r²SCAN optical spectrum in VASP, 4 runs (100 atoms): 553 to 1,247 s each on 16 vCPUs (AMD EPYC).", "r²SCAN response to a field in VASP (100 atoms): 6,305 s on 16 vCPUs (AMD EPYC)."]}